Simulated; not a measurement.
{"subject": "Diffusion of one Mo adatom at a B step (with a triangular microfacet) of Au(111)", "series": ["Adatoms at a B step (with a triangular microfacet) of Au(111), in which the adatom changes", "Mo adatoms at a B step (with a triangular microfacet) of metals' close-packed faces, in which the substrate's metal changes"], "substrate": "The cell has Au₉₆ and one adatom, in 11.60 × 13.60 Å at 90°, and is 25.6 Å high. It was cut from the fcc crystal (a = 4.101 Å in r²SCAN+rVV10), with close-packed rows along x, and its lowest 48 atoms are held. The slab is the vicinal (3 3 2) face, whose straight steps have no kinks and lie only five or six rows apart. The clean slab was relaxed in each semilocal method, also from one random shake, which found nothing lower by over 0.02 eV. No other reconstruction was tried, whatever the real face does.", "method": {"r²SCAN+rVV10": "Plane-wave PAW in the DFT code, with a cutoff of 450 eV (the middle of a smooth one), 3 × 3 k-points centred on Γ, Gaussian smearing of 0.15 eV extrapolated to zero, and a dipole correction. Spin is collinear, with a free moment. Each site and saddle is converged to 0.03 eV/Å on DFT's own forces, and each saddle's DFT curvature along its path is negative or nearly zero, unless a doubt says otherwise. Forces had an SCF tolerance of 1e-6 eV an atom, which is looser than the default. Each energy had the default, and the program's search for lower electronic states.", "PBEsol": "Converged in the same way at its own lattice constant (-0.4%), with a cutoff of 420 eV. Its points began at r²SCAN+rVV10's, and it had no search of its own for other sites or paths.", "RPBE": "Converged in the same way at its own lattice constant (+2.4%), with a cutoff of 420 eV. r²SCAN+rVV10's points didn't give its barriers, so it had a search of its own, from those paths.", "search": "The learned potential PET-MAD-S v1.6.0 and then PET-OMat-S v1.0.0, corrected to this case's 48 r²SCAN+rVV10 points, proposed the structures. From 19 unlike places it found 5 sites and traced 6 paths between sites, and 2 exchanges with one surface atom, of which DFT followed the lowest if it came within about 0.6 eV of the hops. Every energy here is DFT's, but which sites a saddle joins, and the stability of each point in other directions, rest on that corrected potential.", "left_out": "The energies have no zero-point or thermal part, and no spin–orbit coupling. The cell is neutral, and the surface has no defects but those named."}, "known_errors": ["Against 5 measured barriers along steps, r²SCAN+rVV10's median error is 35% (0.27 eV), and against 10 measured Ehrlich–Schwoebel barriers it is 0.15 eV (120% of their mean size), with 0.68 eV the worst. PBEsol's are 39% and 136%, and RPBE's 30% and 98%. Always guessing the median measured value would err by 18% and 0.05 eV (44%), so both miss our marks. It was noticed afterwards that one measured descent probably counts from a trap at the step's brink. Counted so, r²SCAN+rVV10's median error falls to 0.10 eV (85%), which still misses. Real steps have kinks, at which descent can be easier. On flat faces, mostly of metals, r²SCAN+rVV10's barriers have a median error of 26% against 87 measurements, which misses our mark of 20%.", "Against 26 measured adsorption energies of metal atoms, nearly all on metals, r²SCAN+rVV10's median error is 26% (0.53 eV; always guessing the measured median gives 15%), and it binds too strongly in 21. That misses our mark of 10%.", "A harder search from other starts, begun on another potential, was made for 7 random cases of this sort (1 slower one had not ended, and may do worse). It changed none of 27 barriers by over 0.03 eV, and 1 more had a value in only one of the searches. Rearranged structures are only met by chance, and it met one over 0.1 eV below the usual search's lowest in none of those cases.", "In 4 random cases at steps, one more layer with a finer k-mesh and more vacuum changed barriers by a mean of 0.02 eV (4% of their mean size) and at most 0.05 eV, and adsorption energies by a mean of 0.01 eV (1% or less of their mean size) and at most 0.01 eV. It changed one case's Ehrlich–Schwoebel barriers by more, from +0.09 to -0.06 eV by a hop, and from -0.07 to -0.16 by exchange. Wider terraces weren't tried. "], "meanings": "An adsorption energy is from the clean slab and the free atom, and is negative where the atom binds. The terrace's hop runs along the step, between the first and second rows behind the edge's own, though here its highest saddle lies between the second and the third in r²SCAN+rVV10 and PBEsol. A barrier for descending counts from the lowest site at the brink, or from the terrace's if the brink has none. An Ehrlich–Schwoebel barrier is the descent's saddle less that of the terrace's hop. In an exchange the adatom takes the place of an atom of the edge, and pushes it out to the step's foot. Exchange on the terrace and along the foot isn't covered, though on some (100) faces it is the terrace's easier move.", "doubts": ["Some of these results are doubtful; see the notes after them."], "energies_eV": {"barrier for hopping on the terrace": {"r²SCAN+rVV10": 0.076, "PBEsol": 0.11, "RPBE": 0.104}, "barrier for hopping along the step's foot": {"r²SCAN+rVV10": 0.413, "PBEsol": 0.519}, "barrier for descending by a hop": {"r²SCAN+rVV10": 0.403, "PBEsol": 0.524}, "Ehrlich–Schwoebel barrier, by a hop": {"r²SCAN+rVV10": 0.341, "PBEsol": 0.382}, "barrier for descending by exchange": {"r²SCAN+rVV10": 0.054, "PBEsol": 0.016}, "Ehrlich–Schwoebel barrier, by exchange": {"r²SCAN+rVV10": -0.007, "PBEsol": -0.126}, "energy at the step's foot, from the terrace": {"r²SCAN+rVV10": -0.873, "PBEsol": -1.063}, "adsorption energy at the step's foot": {"r²SCAN+rVV10": -3.439, "PBEsol": -3.997}}, "not_found": ["RPBE has no barrier for hopping along the step's foot, as its search found no stable site or no path for that.", "RPBE has no barrier for descending by a hop, as its search found no stable site or no path for that.", "The adsorption energy in the rearranged structure isn't given in r²SCAN+rVV10, as a structure that it uses has a whole endless row of the surface slid along, which only so small a cell allows."], "agreement_between_methods": ["The barrier for hopping along the step's foot spans 0.106 eV among these 2 methods, or 23% of their mean size.", "The adsorption energy at the step's foot spans 0.558 eV among these 2 methods, or 15% of their mean size.", "Of descent by a hop and descent by exchange, descent by exchange is lower in r²SCAN+rVV10 and PBEsol.", "They agree on the sign of each energy that more than one of them gives."], "rates_per_second": {"about": "At 25, 100, 250 and 400 °C, for crossing one copy of that saddle from the site that its barrier counts from, by transition-state theory with no tunnelling or recrossing. Every method takes r²SCAN+rVV10's prefactors, which treat the adatom alone, on a held slab, as a quantum harmonic oscillator. The prefactors haven't been checked against measurements, and an error of 0.1 eV in a barrier changes a rate 49-fold at 25 °C and 5.6-fold at 400 °C.", "hopping on the terrace": {"prefactor": "1.2e12, 1.2e12, 1.2e12, 1.2e12 (from vibrations of 1.2, 2.9 and 4.2 THz at the site, and 2.8 and 4.2 THz across the saddle)", "note": "The barrier is under 3 kT from 25 °C in r²SCAN+rVV10, and from 250 °C in PBEsol and RPBE. The motion is then no longer by separate hops, and the rate is only a scale.", "r²SCAN+rVV10": "6.4e10, 1.2e11, 2.3e11, 3.3e11", "PBEsol": "1.7e10, 4.1e10, 1.1e11, 1.9e11", "RPBE": "2.2e10, 4.9e10, 1.2e11, 2.1e11", "fastest_over_slowest": "3.8, 2.9, 2.1, 1.8"}, "hopping along the step's foot": {"prefactor": "2.1e12, 2.1e12, 2.0e12, 2.0e12 (from vibrations of 2.2, 3.8 and 3.9 THz at the site, and 3.6 and 4.3 THz across the saddle)", "r²SCAN+rVV10": "2.1e5, 5.4e6, 2.2e8, 1.7e9", "PBEsol": "3.5e3, 2.0e5, 2.0e7, 2.7e8", "fastest_over_slowest": "62, 27, 10, 6.2"}, "descending by a hop": {"prefactor": "1.8e12, 1.8e12, 1.8e12, 1.8e12 (from vibrations of 2.1, 2.4 and 4.2 THz at the site, and 3.0 and 3.9 THz across the saddle)", "r²SCAN+rVV10": "2.7e5, 6.3e6, 2.3e8, 1.7e9", "PBEsol": "2.4e3, 1.5e5, 1.6e7, 2.1e8", "fastest_over_slowest": "1.1e2, 43, 15, 8.1"}, "descending by exchange": {"prefactor": "1.2e12, 1.2e12, 1.2e12, 1.2e12 (assumed to be that for hopping on the terrace, so these rates may be tenfold off or more)", "note": "The barrier is under 3 kT from 25 °C in r²SCAN+rVV10 and PBEsol. The motion is then no longer by separate hops, and the rate is only a scale.", "r²SCAN+rVV10": "1.5e11, 2.3e11, 3.7e11, 4.9e11", "PBEsol": "6.7e11, 7.5e11, 8.7e11, 9.4e11", "fastest_over_slowest": "4.4, 3.3, 2.3, 1.9"}}, "sites_and_saddles_in_r²SCAN+rVV10": {"terrace site": {"nearest_neighbours_A": "2 Au at 2.69, 1 Au at 2.94, 1 Au at 3.06", "distance_beyond_the_edge's_row_A": -4.96, "height_over_the_edge's_row_A": 2.24, "most_displaced_atom_of_the_slab": "Au, by 0.24 Å", "adatom's_Bader_charge_e": 0.72, "adatom's_Hirshfeld_moment_muB": 4.18, "cell's_moment_muB": 4.36, "change_in_the_work_function_eV": -0.56, "atoms_around_the_adatom_A": "Mo 0.00 0.00 0.00; Au 1.61 0.51 -2.09; Au -1.61 0.51 -2.09; Au 0.00 -1.87 -2.28; Au 0.00 2.73 -1.38; Au -2.93 -1.93 -2.42; Au 2.93 -1.93 -2.42"}, "saddle on the terrace": {"energy_over_the_terrace_site_eV": 0.076, "nearest_neighbours_A": "1 Au at 2.68, 1 Au at 2.69, 1 Au at 3.01, 1 Au at 3.20", "distance_beyond_the_edge's_row_A": -6.1, "height_over_the_edge's_row_A": 2.27, "most_displaced_atom_of_the_slab": "Au, by 0.19 Å", "adatom's_Bader_charge_e": 0.7, "adatom's_Hirshfeld_moment_muB": 4.25, "cell's_moment_muB": 4.37, "change_in_the_work_function_eV": -0.55, "adatom's_rough_share_of_the_motion_along_the_path": 0.94, "atoms_around_the_adatom_A": "Mo 0.00 0.00 0.00; Au 0.91 -0.84 -2.37; Au -0.70 1.75 -1.91; Au -2.03 -0.75 -2.09; Au 2.21 1.57 -1.70; Au -0.63 -3.16 -2.63"}, "site at the brink": {"energy_over_the_terrace_site_eV": 0.015, "nearest_neighbours_A": "1 Au at 2.70, 2 Au at 2.73", "distance_beyond_the_edge's_row_A": -0.75, "height_over_the_edge's_row_A": 2.19, "most_displaced_atom_of_the_slab": "Au, by 0.12 Å", "adatom's_Bader_charge_e": 0.68, "adatom's_Hirshfeld_moment_muB": 4.21, "cell's_moment_muB": 4.27, "change_in_the_work_function_eV": -0.65, "atoms_around_the_adatom_A": "Mo 0.00 0.00 0.00; Au 0.00 -1.37 -2.33; Au 1.51 1.15 -1.96; Au -1.51 1.15 -1.96; Au 2.89 -1.31 -2.22; Au -2.89 -1.31 -2.22"}, "saddle of the descent by a hop": {"energy_over_the_terrace_site_eV": 0.417, "nearest_neighbours_A": "2 Au at 2.66", "distance_beyond_the_edge's_row_A": 0.99, "height_over_the_edge's_row_A": 1.92, "most_displaced_atom_of_the_slab": "Au, by 0.16 Å", "adatom's_Bader_charge_e": 0.61, "adatom's_Hirshfeld_moment_muB": 4.49, "cell's_moment_muB": 4.61, "change_in_the_work_function_eV": -0.59, "adatom's_rough_share_of_the_motion_along_the_path": 0.95, "atoms_around_the_adatom_A": "Mo 0.00 0.00 0.00; Au 1.61 -0.64 -2.02; Au -1.61 -0.64 -2.02; Au 0.00 -2.98 -2.27; Au 0.00 0.96 -3.81; Au -2.93 -3.07 -2.30; Au 2.93 -3.07 -2.30"}, "saddle of the descent by exchange": {"energy_over_the_terrace_site_eV": 0.069, "nearest_neighbours_A": "1 Au at 2.61, 1 Au at 2.67, 1 Au at 2.81, 1 Au at 3.05", "distance_beyond_the_edge's_row_A": -0.94, "height_over_the_edge's_row_A": 1.92, "most_displaced_atom_of_the_slab": "Au, by 0.70 Å", "adatom's_Bader_charge_e": 0.76, "adatom's_Hirshfeld_moment_muB": 3.91, "cell's_moment_muB": 4.06, "change_in_the_work_function_eV": -0.49, "adatom's_rough_share_of_the_motion_along_the_path": 0.28, "atoms_around_the_adatom_A": "Mo 0.00 0.00 0.00; Au -0.45 1.95 -1.68; Au 1.17 -1.33 -2.00; Au -1.73 -1.18 -1.87; Au 2.32 1.18 -1.60; Au -3.16 1.23 -1.67; Au -0.33 0.33 -4.14"}, "site at the step's foot": {"energy_over_the_terrace_site_eV": -0.873, "nearest_neighbours_A": "1 Au at 2.69, 2 Au at 2.81, 2 Au at 2.82", "distance_beyond_the_edge's_row_A": 2.47, "height_over_the_edge's_row_A": -0.06, "most_displaced_atom_of_the_slab": "Au, by 0.40 Å", "adatom's_Bader_charge_e": 0.83, "adatom's_Hirshfeld_moment_muB": 3.69, "cell's_moment_muB": 3.94, "change_in_the_work_function_eV": -0.2, "atoms_around_the_adatom_A": "Mo 0.00 0.00 0.00; Au 0.00 -0.98 -2.50; Au 1.44 -2.40 -0.27; Au -1.44 -2.40 -0.27; Au 1.45 1.64 -1.77; Au -1.46 1.64 -1.77; Au 2.89 -0.78 -2.13; Au -2.90 -0.78 -2.13"}, "saddle along the step's foot": {"energy_over_the_terrace_site_eV": -0.46, "nearest_neighbours_A": "1 Au at 2.66, 1 Au at 2.68, 2 Au at 2.90", "distance_beyond_the_edge's_row_A": 2.49, "height_over_the_edge's_row_A": 0.08, "most_displaced_atom_of_the_slab": "Au, by 0.25 Å", "adatom's_Bader_charge_e": 0.76, "adatom's_Hirshfeld_moment_muB": 3.96, "cell's_moment_muB": 4.21, "change_in_the_work_function_eV": -0.26, "adatom's_rough_share_of_the_motion_along_the_path": 0.85, "atoms_around_the_adatom_A": "Mo 0.00 0.00 0.00; Au 0.00 -2.64 -0.35; Au 0.00 1.70 -2.08; Au -1.45 -0.86 -2.36; Au 1.45 -0.86 -2.36; Au -2.86 -2.46 -0.46; Au 2.86 -2.46 -0.46; Au -2.89 1.59 -1.96; Au 2.89 1.59 -1.96"}, "rearranged structure": {"energy_over_the_terrace_site_eV": -1.217, "nearest_neighbours_A": "1 Au at 2.65, 2 Au at 2.71, 1 Au at 2.82, 4 Au at 2.85, 2 Au at 3.11", "distance_beyond_the_edge's_row_A": 3.23, "height_over_the_edge's_row_A": -2.04, "most_displaced_atom_of_the_slab": "Au, by 1.83 Å, with its neighbours 1 Au at 2.72, 1 Au at 2.74, 1 Au at 2.77, 1 Au at 2.78, 1 Au at 2.84, 1 Mo at 2.85, 1 Au at 2.95, 1 Au at 3.01, 1 Au at 3.06 Å", "adatom's_Bader_charge_e": 1.06, "adatom's_Hirshfeld_moment_muB": 2.5, "cell's_moment_muB": 3.07, "change_in_the_work_function_eV": 0.11, "atoms_around_the_adatom_A": "Mo 0.00 0.00 0.00; Au 0.00 -2.49 -0.90; Au 1.44 2.27 0.35; Au -1.44 2.27 0.35; Au 0.00 1.65 -2.28; Au 1.51 -2.02 1.33; Au -1.51 -2.02 1.33; Au 2.85 -0.08 -0.06; Au -2.85 -0.08 -0.06; Au 1.46 -0.79 -2.63; Au -1.46 -0.79 -2.63; Au 2.91 1.66 -2.31; Au -2.91 1.65 -2.31"}}, "clean_surface": {"work_function_eV": {"r²SCAN+rVV10": 5.19, "PBEsol": 5.21, "RPBE": 4.96}}, "free_atom": {"moment_muB": {"r²SCAN+rVV10": 6.0, "PBEsol": 6.0, "RPBE": 6.0}}, "notes_on_the_results": {"doubts": ["The search met a structure in which the atom has gone beneath the surface, or displaced or reacted with its atoms, and which is 0.34 eV lower in r²SCAN+rVV10. So any barriers are those of a metastable adatom, and the barrier to that structure, which wasn't calculated, may be lower.", "At the rearranged structure an atom far from the adatom has moved by 1.6 Å, so its energy probably depends on the cell's size."]}, "run_times": ["r²SCAN+rVV10 relaxation of a bulk metal in the DFT code (1 atoms): 8 s on 8 vCPUs (AMD EPYC).", "r²SCAN+rVV10 relaxation of a clean slab (96 atoms): 1,033 s on 16 vCPUs (Intel Xeon).", "search for sites and paths on the learned potential PET-MAD-S v1.6.0 (97 atoms): 696 s on 8 vCPUs (AMD EPYC).", "r²SCAN+rVV10 single points that steer the search in the DFT code, 15 runs (97 atoms): 297 to 1,162 s each on 16 vCPUs (AMD EPYC, Intel Xeon, Intel Xeon 6975P-C).", "search for sites and paths on the learned potential PET-OMat-S v1.0.0, corrected to the DFT points so far, 8 runs (97 atoms): 162 to 738 s each on 8 vCPUs (AMD EPYC).", "r²SCAN+rVV10 points that settle a minimum, and its search for lower states, in the DFT code, 4 runs (97 atoms): 779 to 1,491 s each on 16 vCPUs (AMD EPYC, AMD EPYC 9755).", "r²SCAN+rVV10 points that settle a saddle, and its search for lower states, in the DFT code, 5 runs (97 atoms): 1,017 to 4,273 s each on 16 vCPUs (AMD EPYC, Intel Xeon).", "r²SCAN+rVV10 single point of a clean slab, with the search for lower states, in the DFT code (96 atoms): 1,670 s on 16 vCPUs (Intel Xeon).", "r²SCAN+rVV10 states of a free atom in the DFT code (1 atoms): 25 s on 8 vCPUs (AMD EPYC).", "r²SCAN+rVV10 single points for the adatom's vibrations in the DFT code, 6 runs (97 atoms): 1,128 to 1,979 s each on 16 vCPUs (AMD EPYC, AMD EPYC 9755, Intel Xeon).", "PBEsol relaxation of a bulk metal in the DFT code (1 atoms): 7 s on 8 vCPUs (AMD EPYC).", "PBEsol relaxation of a clean slab, 2 runs (96 atoms): 101 to 1,015 s each on 16 vCPUs (Intel Xeon, Intel Xeon 6975P-C).", "PBEsol single point of a clean slab, with the search for lower states, in the DFT code (96 atoms): 1,478 s on 16 vCPUs (Intel Xeon).", "PBEsol states of a free atom in the DFT code (1 atoms): 10 s on 8 vCPUs (AMD EPYC).", "PBEsol points that settle a minimum, and its search for lower states, in the DFT code, 3 runs (97 atoms): 566 to 851 s each on 16 vCPUs (AMD EPYC).", "PBEsol points that settle a saddle, and its search for lower states, in the DFT code, 4 runs (97 atoms): 936 to 2,979 s each on 16 vCPUs (AMD EPYC, Intel Xeon).", "RPBE relaxation of a bulk metal in the DFT code (1 atoms): 7 s on 8 vCPUs (AMD EPYC).", "RPBE relaxation of a clean slab, 2 runs (96 atoms): 78 to 1,030 s each on 16 vCPUs (AMD EPYC, Intel Xeon Platinum 8488C).", "RPBE single point of a clean slab, with the search for lower states, in the DFT code (96 atoms): 596 s on 16 vCPUs (Intel Xeon).", "RPBE states of a free atom in the DFT code (1 atoms): 9 s on 8 vCPUs (AMD EPYC).", "RPBE points that settle a minimum, and its search for lower states, in the DFT code, 4 runs (97 atoms): 762 to 2,137 s each on 16 vCPUs (AMD EPYC, Intel Xeon).", "RPBE points that settle a saddle, and its search for lower states, in the DFT code, 6 runs (97 atoms): 603 to 2,115 s each on 16 vCPUs (AMD EPYC, AMD EPYC 9755, Intel Xeon).", "RPBE single points that steer the search in the DFT code, 6 runs (97 atoms): 198 to 512 s each on 16 vCPUs (AMD EPYC, Intel Xeon)."]}